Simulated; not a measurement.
{"formula": "Y2CoGa3", "space_group": "Cm", "property": "magnetic ground state among collinear orders", "method": {"name": "r²SCAN", "program": "dft", "known_error": "On metals of V to Ni other than oxides and halides in our tests, it told rightly whether a magnet has a net moment or is an antiferromagnet in 82 of 96, made strong magnets' net moments 14% too large on average, and gave moments to 13 of 22 that have no magnetic order. Its competing phases and elements may have used any of our builds. Put on one zero, their energies agreed within 0.13 meV per atom in nine of ten, but about one magnetic run in fifty ended in another state."}, "notes": ["The moments are spins alone, and a site's is that within a sphere whose radius is about 0.4 of its atom's shortest bond.", "A label such as Y1 counts that element's sites, in the structure's order.", "r²SCAN puts the magnetic metals Cr, Fe and Co too low in energy beside many of their compounds, so one that has been made can seem unstable, most of all where that element is among its competing phases.", "Plain r²SCAN's moments in the antiferromagnetic metals that we tested were about right where the measured ones are large, but 1 to 2 μB too high where those are about 2 μB or less. Plain r²SCAN also gives moments, small or large, to many metals that have no magnetic order."], "caution": "Some of these results are doubtful; see the notes after them.", "values": {"magnetic_order": "antiferromagnetic", "kind_of_order_is_decided_in_this_method": true, "net_moment_μB_per_formula_unit": 0.0, "site_moments_μB": {"Y1": [0.05, -0.05], "Y2": [0.03, -0.03], "Co": [1.59, -1.59]}, "list_of_orders": [{"order": "the ground state's order (spins opposed in all of the Co–Co pairs at 4.36 Å, half at 5.59 Å, half at 5.64 Å, none at 7.19 Å and all at 7.44 Å)", "energy_meV_per_magnetic_atom": -6.0}, {"order": "spins opposed in all of the Co–Co pairs at 4.36 Å, half at 5.59 Å, half at 5.64 Å, all at 7.19 Å and all at 7.44 Å", "energy_meV_per_magnetic_atom": -2.7}, {"order": "parallel spins", "energy_meV_per_magnetic_atom": 0}, {"order": "spins opposed in all of the Co–Co pairs at 4.36 Å, half at 5.59 Å, half at 5.64 Å, all at 7.19 Å and none at 7.44 Å", "energy_meV_per_magnetic_atom": 3.6}]}, "structure": {"cell": {"a": 10.322, "b": 4.353, "c": 7.205, "beta": 133.75}, "sites": [["Y", "2a", 0, 0, 0], ["Y", "2a", 0.0644, 0, 0.5605], ["Co", "2a", 0.3573, 0, 0.5277], ["Ga", "2a", 0.3637, 0, 0.1677], ["Ga", "2a", 0.674, 0, 0.9421], ["Ga", "2a", 0.7052, 0, 0.4142]], "relaxed_in": "r²SCAN", "starting_structure": "a calculated one from the Alexandria database"}, "ground_state": {"method": "r²SCAN", "program": "dft", "energy_above_hull_meV_per_atom": 58}, "notes_on_the_results": {"notes": ["By their coarse meshes of k-points, the list's energies can be several meV off.", "Another structure of this formula, one built by analogy with a form of Er₂CoGa₃, in space group P6_3/mmc, lies 37 meV per atom below the crystal.", "Spins are opposed in all of the Co–Co pairs at 4.35 Å and in half at 5.60 Å. The spins form alternating (110) layers, 3.8 Å apart.", "This is the lowest state found from nine collinear starts. The list's distances and energies, per Co, are from rougher runs with fewer k-points, on the structure relaxed from parallel spins. With the two compared states relaxed and with the full k-points, this state lies 10.7 meV per Co below parallel spins. The list leaves out further states, from +6.7 up.", "By our own fit to the orders' energies, the couplings compete. So a non-collinear order, which this search leaves out, may be lower."]}}